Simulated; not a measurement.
{"what": "Modifying a surface, as before an etch: O replaced by 2 F, on bare anatase TiO₂(101)", "coverage": "3 exchanges in the cell, which is 2.6 per nm², or 1/2 for each (1×1) cell of the unreconstructed face", "series": "The coverage changes, through 1, 2, 3, 4, 6 and 9 in the cell.", "method": "Plane-wave PAW DFT in our DFT code, with a smooth cutoff centred on 570 eV, a Γ-centred 2×2 mesh, a dipole correction, and Gaussian smearing of 0.02 eV, extrapolated to zero. Slabs and gases were relaxed in r²SCAN+rVV10. RPBE, rev-vdW-DF2 and HSE06 are single points on the r²SCAN+rVV10 structures and lattice, and of those only rev-vdW-DF2 has dispersion. The cell keeps the untreated lattice, so a modified layer can be strained. Energies have no zero-point, thermal or spin–orbit terms, and none is a barrier. Each slab's energy had a search for lower electronic states, spin-polarised ones included (a lighter one in HSE06). Each gas is the lowest of a few shapes, in each functional's own lowest spin, which needn't be the measured ground state.", "starting_surface": "Ti₄₈O₉₆, over 116.0 Å². The slab was cut from the bulk crystal, with 4 corrugated layers, of which the lowest is held. Its back is bare and relaxed.", "search": "Basin hopping with short anneals, on the learned potentials PET-MAD-XS and PET-MAD-S (1.6), which have no spin, tried 8,668 structures, with the added atoms on the surface, in its bonds and beneath it. The lowest structures with other added elements were also tried here, first on a learned potential. The surface's own atoms could move, but none was added or lost beyond the exchange, which fixes only the net composition. A structure didn't count if a molecule had come off, if two like added atoms had bonded, if one lay among the held atoms, or if it stood over 6 Å above the starting top. DFT calculated 16 of them and relaxed 14, with PET-MAD-S choosing the optimiser's steps. The lowest in this cell needn't be the real surface's form, nor one that it can reach.", "known_errors": "This surface's values haven't been checked against measurements. On elemental metals, r²SCAN+rVV10 overbound 14 measured adatoms by a mean 12% of their bonds (0.41 eV), and RPBE erred by 5%. Against nine measured enthalpies of reactions among main-group gases, the bare electronic energies were off by a mean 2% (0.16 eV) in r²SCAN+rVV10, 8% in RPBE, 5% in rev-vdW-DF2 and 2% in HSE06. Against four of tungsten's fluorides, which also lack spin–orbit coupling, r²SCAN+rVV10 overbound by a mean 7% (0.9 eV). Removal energies haven't been checked against measurements, and aren't etch rates. They can jump by several eV between coverages, with how well the hole heals. Of about 1,600 whose remaining atoms another calculation also reached, a fifth were over 10% lower with the rest in its lowest known form. RPBE's removal energies can be far below the others'. In one test each on Si, TiN and HfO₂, relaxing the slabs in RPBE at its own volume raised them by 1, 5 and 19% (up to 0.65 eV), which closed under a fifth of that difference. A second search, twice as hard and from another seed, ended over 0.05 eV a cell above or below the first in 3 of 78 plain overlayers, and in 33 of 76 rebuilt layers. Those 33 differed by a median 3% of the mean reaction energy (0.04 eV), and four by over 10%. On the same structures and one k-point, VASP differed from our DFT code by a mean 0.7% in both 173 reaction energies (0.01 eV) and 100 removal energies (0.03 eV).", "lowest_structure_in_r²SCAN+rVV10": "The added atoms lie on the surface, and break none of its back bonds.", "reaction_energies_eV (negative is downhill)": [{"reaction": "O(surface) + 2 HF(g) → 2 F(surface) + H₂O(g)", "mean_from_the_starting_surface": {"r²SCAN+rVV10": -1.55, "RPBE": -1.05, "rev-vdW-DF2": -1.31, "HSE06": -1.33}, "methods_on_its_sign": "they agree", "mean_from_2_to_3_in_the_cell": {"r²SCAN+rVV10": -1.53, "RPBE": -1.03, "rev-vdW-DF2": -1.29, "HSE06": -1.29}}, {"reaction": "O(surface) + F₂(g) → 2 F(surface) + 1/2 O₂(g)", "mean_from_the_starting_surface": {"r²SCAN+rVV10": -4.69, "RPBE": -4.09, "rev-vdW-DF2": -4.31, "HSE06": -4.52}, "methods_on_its_sign": "they agree"}], "taking_off_an_atom": {"about": "The energy to take one atom of the surface into the gas, alone or with ligands from within 5 Å. PET-MAD-S ranked up to 12 unlike atoms that have enough within that reach, mostly with only their own and the nearest others, and DFT relaxed what the easiest of those left behind. That had no further search, so each value is an upper bound on its reaction's energy in this cell. A lone atom was taken from a modified site. Bonds and moves are net changes, since a like atom can drop into the hole. Only these products were tried.", "from_this_surface": [{"leaves_as": "TiF₄(g)", "its_unpaired_electrons_in_r²SCAN+rVV10": 0, "energy_eV": {"r²SCAN+rVV10": 3.68, "RPBE": 1.22, "rev-vdW-DF2": 2.9, "HSE06": 2.78}, "methods_on_the_sign": "they agree", "bonds_cut": {"Ti–O": 4, "Ti–F": 3}, "its_ligands": "It had 2 of its 4 ligands, and took 2 from other atoms.", "atoms_tried": 5, "largest_move_of_the_rest_Å": 0.5}]}, "the_modified_layer": {"about": "All in r²SCAN+rVV10, as means over each group. For the surface's own atoms, two numbers are the values before and after the modification. Bonds are judged by distance. A back bond joins two of the starting surface's atoms, other than H and terminal groups, and counts as broken once it's 25% longer or another atom has gone into it. ICOHP (more negative for a stronger covalent bond, and not a bond energy) and the bond order ICOBI come from our DFT code's own, still provisional projection, and compare only between bonds of the same elements. Bader's charges are left out where their basins are in doubt. Löwdin's depend on the projection, and show only trends.", "added_atoms": [{"atoms": "3 F, bonded to 2 Ti", "height_over_those_Å": 1.13, "Bader_charge_e": -0.71, "Löwdin_charge_e": -0.46, "F–Ti": {"length_Å": 1.985, "ICOHP_eV": -3.25, "ICOBI": 0.4}}, {"atoms": "3 F, bonded to 1 Ti", "height_over_those_Å": 1.71, "Bader_charge_e": -0.58, "Löwdin_charge_e": -0.36, "F–Ti": {"length_Å": 1.755, "ICOHP_eV": -6.35, "ICOBI": 0.96}}], "lowest_and_highest_added_atom_over_the_starting_top_Å": [0.02, 1.14], "mean_distance_to_the_nearest_like_added_atom_Å": {"F": 2.56}, "the_surface's_atoms": [{"atoms": "3 Ti, bonded to 1 F of the added atoms", "rise_Å": -0.19, "Bader_charge_e": [2.33, 2.38], "change_of_Löwdin_charge_e": 0.04, "back_bonds_an_atom": {"before": 6.0, "kept": 5.0, "lost_in_the_exchange": 1.0}, "kept_back_bonds": {"to": "O", "length_Å": [1.999, 1.938], "ICOHP_eV": [-3.76, -4.34], "ICOBI": [0.544, 0.646]}}, {"atoms": "3 Ti, bonded to 2 F of the added atoms", "rise_Å": 0.29, "Bader_charge_e": [2.29, 2.42], "change_of_Löwdin_charge_e": 0.11, "back_bonds_an_atom": {"before": 5.0, "kept": 4.0, "lost_in_the_exchange": 1.0}, "kept_back_bonds": {"to": "O", "length_Å": [1.935, 1.971], "ICOHP_eV": [-4.47, -3.94], "ICOBI": [0.684, 0.582]}}], "broken_back_bonds_in_the_cell": 0}, "levels_eV": {"about": "The edges are the highest filled and lowest empty levels on the mesh, from the vacuum over the top face. The whole slab's are often states of its untreated back. They are a thin slab's, which may be surface states, and aren't the bulk's ionisation energy or electron affinity.", "edges": {"r²SCAN+rVV10": {"before": {"whole_slab": [-7.74, -5.0]}, "after": {"whole_slab": [-8.77, -6.02]}}, "HSE06": {"before": {"whole_slab": [-8.47, -4.59]}, "after": {"whole_slab": [-9.57, -5.69]}}}, "rise_of_the_vacuum_level_over_the_held_atoms'_potential": {"r²SCAN+rVV10": 1.04, "RPBE": 1.01, "rev-vdW-DF2": 0.98, "HSE06": 1.12}}, "other_structures": {"others_that_r²SCAN+rVV10_relaxed_to_within_0.01_to_0.2_eV_a_cell": 5, "some_with_other_sites_or_bonds (which needn't be the next lowest)": [{"r²SCAN+rVV10_energy_above_this_one_eV_a_cell": 0.12, "added_atoms": "3 F bonded to 1 Ti; 2 F bonded to 2 Ti; 1 F bonded to 3 Ti, with at least one of those over 0.6 Å above it. Broken bonds of the surface's own: 0."}]}, "structure": {"about": "Relaxed in r²SCAN+rVV10, in Cartesian Å, and without its 102 deepest atoms.", "cell": [[11.325, 0.0, 0.0], [0.0, 10.247, 0.0], [0.0, 0.0, 32.0]], "added": ["F 1.89 0.55 15.94", "F 3.72 5.65 15.91", "F 0.06 5.65 15.91", "F 3.77 7.96 14.84", "F 0.00 7.96 14.84", "F 1.89 2.86 14.82"], "others": ["O 7.55 7.81 14.80", "O 5.67 2.72 14.77", "O 9.43 2.72 14.77", "Ti 1.89 0.93 14.22", "Ti 3.77 6.06 14.21", "Ti 0.00 6.06 14.21", "O 7.55 0.57 14.16", "O 5.69 5.71 14.07", "O 9.40 5.71 14.07", "O 3.81 0.64 14.03", "O 11.29 0.64 14.03", "Ti 5.68 1.11 13.93", "Ti 9.42 1.11 13.93", "O 1.89 5.80 13.92", "Ti 7.55 6.22 13.92", "O 1.89 9.43 13.43", "O 5.66 9.37 13.40", "O 9.43 9.37 13.40", "O 3.77 4.29 13.40", "O 0.00 4.29 13.40", "Ti 7.55 8.98 13.39", "Ti 5.69 3.87 13.35", "Ti 9.41 3.87 13.35", "O 7.55 4.24 13.34", "Ti 11.29 9.05 13.22", "Ti 3.81 9.05 13.22", "Ti 1.89 3.93 13.18", "O 3.82 7.23 12.53", "O 11.28 7.23 12.53", "O 1.89 2.10 12.52", "O 7.55 7.17 12.42", "O 5.71 2.03 12.41", "O 9.39 2.03 12.41", "O 0.00 9.42 11.37", "O 3.77 9.42 11.37", "O 1.89 4.28 11.35", "O 7.55 9.39 11.34", "O 5.65 4.25 11.33", "O 9.45 4.25 11.33"]}, "second_search": {"method": "A random sample of series was searched again, twice as hard and from another seed, with the same DFT. The rest of this record is the first search's.", "lowest_structure_in_r²SCAN+rVV10": "The added atoms lie on the surface, and break none of its back bonds.", "mean_energy_of O(surface) + 2 HF(g) → 2 F(surface) + H₂O(g), eV": {"r²SCAN+rVV10": -1.55, "RPBE": -1.05, "rev-vdW-DF2": -1.31}, "rise_of_the_vacuum_level_eV": {"r²SCAN+rVV10": 1.05, "RPBE": 1.01, "rev-vdW-DF2": 0.98}}, "run_times": ["r²SCAN+rVV10 relaxation of the starting surface in our DFT code, with other functionals' single points (144 atoms): 764 s on 16 vCPUs (AMD EPYC).", "r²SCAN+rVV10 relaxations of a gas in our DFT code, with other functionals' single points, 5 runs (2 to 5 atoms): 143 to 1,851 s each on 8 vCPUs (AMD EPYC).", "relaxations with the treatment undone, on the learned potential PET-MAD-S (1.6): 328 s on 16 vCPUs (AMD EPYC).", "HSE06 single points in our DFT code, from r²SCAN+rVV10's states (144 atoms): 64 s on one H100.", "basin hopping on the learned potentials PET-MAD-XS and PET-MAD-S (1.6), 4 runs (147 atoms): 1,955 to 5,222 s each on 16 vCPUs (AMD EPYC).", "r²SCAN+rVV10 relaxations of a coverage's candidates in our DFT code, with other functionals' single points, 2 runs (147 atoms): 2,444 to 3,324 s each on 16 vCPUs (AMD EPYC).", "relaxations with a learned potential, and not DFT (147 atoms): 2 s on one shared H100.", "r²SCAN+rVV10 relaxations of the surfaces that products leave behind, in our DFT code, with other functionals' single points (142 atoms): 689 s on 16 vCPUs (AMD EPYC).", "HSE06 single points in our DFT code, from r²SCAN+rVV10's states (147 atoms): 103 s on one H200."]}